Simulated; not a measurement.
{"formula": "HgZnSe2", "space_group": "I-42d", "property": "lattice thermal conductivity", "of": {"temperature_K": 300}, "method": {"name": "the phonons' Boltzmann equation with three-phonon, four-phonon and isotope scattering, and wave-like tunnelling between branches, on forces from r²SCAN+rVV10", "program": "The DFT code, phono3py 4.13 and FourPhonon 1.3, with our own scripts for the force constants", "known_error": "In our test of r²SCAN near 300 K on 7 crystals with such strongly damped phonons, it was typically a factor of 1.4 from the measured value, and mostly too low."}, "notes": ["Hg and Zn are ordered here on sites with like surroundings, over which a real sample may mix them at random. The conductivity is the ordered model's. Scattering by disorder is left out, so the disordered alloy's may be several times lower, above all where it mixes unlike masses.", "The conductivity is a mean over directions, for the perfect lattice as it is at 0 K, whether or not that survives to this temperature.", "The force constants were fitted to the forces in 140 randomly displaced supercells, with Born charges found by perturbation theory with r²SCAN.", "The strongest bonds set the cubic forces' share, which says little of a loosely held atom.", "The carriers' medians are weighted by the heat that each mode carries, and that of the free path needn't be the product of the other two. These medians follow whichever modes still carry the heat, so more scattering can raise them.", "Branches are counted from the lowest at each wavevector.", "The phonons' mesh has 1,210 wavevectors, and a listed mode's share of the heat is that of all its equivalent wavevectors together. The modes nearest Γ also stand for the longer waves that the mesh misses, so their shares, and those of the lowest frequencies, depend on the mesh. The four-phonon rates are sampled at random, so the lifetime and share of a mode that is scattered mostly that way can be far off.", "Tunnelling between branches is in the conductivity, and is left out of the shares of the heat and of the medians.", "Wavevectors q are in the reciprocal axes of the conventional cell.", "The values leave out spin–orbit coupling."], "caution": "Some of these results are doubtful; see the notes after them.", "structure": {"cell": {"a": 5.914, "c": 11.631}, "sites": [["Hg", "4a", 0, 0, 0], ["Zn", "4b", 0, 0, 0.5], ["Se", "8d", 0.2815, 0.25, 0.125]], "relaxed_in": "r²SCAN+rVV10", "starting_structure": "a calculated one from the Alexandria database"}, "values": {"conductivity_W_per_m_K": 0.85, "conductivity_by_axis_W_per_m_K": {"a": 0.81, "b": 0.81, "c": 0.92}, "isotopically_pure_conductivity_W_per_m_K": 0.85, "conductivity_in_100_nm_grains_W_per_m_K": 0.66, "conductivity_by_axis_within_one_100_nm_grain_W_per_m_K": {"a": 0.65, "b": 0.65, "c": 0.69}, "frequency_below_which_heat_is_carried_in_100_nm_grains_cm-1": {"50%": 46, "90%": 112}, "percent_of_heat_by_the_lowest_three_branches_in_100_nm_grains": 34, "lattice_thermal_diffusivity_mm2_per_s": 0.54, "isochoric_heat_capacity_MJ_per_m3_K": 1.56, "heat_carriers": {"median_free_path_nm": 11, "median_speed_km_per_s": 1.6, "median_lifetime_ps": 5.4, "percent_of_heat_capacity_that_carries_half_the_heat": 0.94}, "frequency_below_which_heat_is_carried_cm-1": {"50%": 34, "90%": 97}, "percent_of_heat_by_frequency_cm-1": {"0 to 20": 41, "20 to 40": 15, "40 to 60": 10, "60 to 80": 12, "80 to 100": 14, "100 to 120": 5, "over 120": 4}, "percent_of_heat_by_branch": {"1": 22, "2": 17, "3": 8, "4": 4, "5": 6, "6": 6, "7 to 24": 37}, "modes_that_carry_the_most_heat": [{"branch": 1, "at": "q = (1/11, 0, 0)", "equivalent_wavevectors": 4, "frequency_cm-1": 8, "speed_km_per_s": 1.6, "lifetime_ps": 130, "percent_of_heat": 5.4}, {"branch": 1, "at": "q = (1/11, 0, 1/5)", "equivalent_wavevectors": 8, "frequency_cm-1": 10, "speed_km_per_s": 1.2, "lifetime_ps": 86, "percent_of_heat": 3.5}, {"branch": 2, "at": "q = (1/11, 0, 0)", "equivalent_wavevectors": 4, "frequency_cm-1": 9, "speed_km_per_s": 1.6, "lifetime_ps": 77, "percent_of_heat": 3.3}, {"branch": 1, "at": "q = (0, 0, 1/5)", "equivalent_wavevectors": 2, "frequency_cm-1": 10, "speed_km_per_s": 1.7, "lifetime_ps": 110, "percent_of_heat": 3.0}, {"branch": 2, "at": "q = (0, 0, 1/5)", "equivalent_wavevectors": 2, "frequency_cm-1": 10, "speed_km_per_s": 1.7, "lifetime_ps": 110, "percent_of_heat": 3.0}, {"branch": 3, "at": "q = (0, 0, 1/5)", "equivalent_wavevectors": 2, "frequency_cm-1": 18, "speed_km_per_s": 2.9, "lifetime_ps": 37, "percent_of_heat": 3.0}, {"branch": 3, "at": "q = (1/11, 0, 0)", "equivalent_wavevectors": 4, "frequency_cm-1": 17, "speed_km_per_s": 3.3, "lifetime_ps": 17, "percent_of_heat": 2.8}, {"branch": 1, "at": "q = (1/11, 1/11, 0)", "equivalent_wavevectors": 4, "frequency_cm-1": 9, "speed_km_per_s": 1.2, "lifetime_ps": 120, "percent_of_heat": 2.6}], "heat_capacity_weighted_anharmonic_linewidth_percent_of_frequency": 4.9, "cubic_forces_at_classical_thermal_displacements_percent_of_harmonic": 24, "four_phonon_percent_of_heat_carrying_phonons_scattering": 37, "tunnelling_percent_of_conductivity": 13}, "ground_state": {"method": "r²SCAN+rVV10", "program": "dft", "energy_above_hull_meV_per_atom": 17, "magnetic_order": "none"}, "notes_on_the_results": {"notes": ["The conductivity would be 76% higher without four-phonon scattering, and unchanged in the relaxation-time approximation. The rise without four-phonon scattering is more than those collisions' share suggests, partly since it rests on modes with little other scattering, which are sampled coarsely.", "Our own correction for the longest sound waves, which phono3py's mesh samples poorly, gives 12% of the conductivity.", "The grains' walls are taken to scatter every phonon. The conductivity in grains includes 0.11 W/(m K) of tunnelling, which was calculated again with the walls' scattering added to the modes' widths. The values by axis within one grain include tunnelling.", "Tunnelling isn't calculated again for the mean values without four-phonon scattering and with one isotope of each element, but is held at 0.11 W/(m K).", "By the fitted force constants, the lowest optical mode at Γ is 26 cm⁻¹, moving the atoms mostly perpendicular to c, with 78% of its kinetic energy on Hg and 17% on Se; and the lowest mode of the waves that double the cell, at the zone-boundary point q = (0, 0, 1), is 21 cm⁻¹, moving the atoms mostly perpendicular to c, with 83% of its kinetic energy on Hg and 17% on Se. Under 40 cm⁻¹ the fit can be off by tens of cm⁻¹, and can hide a weak instability. A mode can be low because its atoms are heavy, so these shares needn't show which atom is held most loosely.", "At 300 K its phonons are strongly damped. Heat then also shifts their frequencies, which is left out, and can change the value by a third or more.", "A separate calculation of its harmonic spectrum, by frozen waves, found no imaginary mode at its own wavevectors.", "The remaining notes are on the crystal's structure and ground state.", "Only estimates put some other structures of this formula higher, so one may still be lower. They rest partly on a stored DFT result in the DFT code's r²SCAN, shifted by a fit to the scale of the DFT code's r²SCAN+rVV10, and partly on a structure that a learned potential relaxed, and DFT didn't.", "In r²SCAN+rVV10, a gap as narrow as this crystal's is often half the real one, or less."]}, "run_times": {"this_property": ["Drawing of randomly displaced supercells: 1 s on 4 vCPUs (Intel Xeon).", "r²SCAN+rVV10 single point, 144 runs: from 12 s (24 atoms, 36 k-points) to 79 s (40 atoms, 60 k-points) on 16 vCPUs, summing to 68 min.", "r²SCAN DFPT permittivity and Born charges with their ground state (8 atoms, 200 k-points, further k-points of its own for the field's response): 44 s on 16 vCPUs (AMD EPYC).", "phono3py and FourPhonon, phonon Boltzmann transport with three-phonon scattering and randomly sampled four-phonon processes, after a fit of force constants to given forces (8 atoms, 1,210 three-phonon q-points): 2.5 min on 16 vCPUs (AMD EPYC).", "Together these used 19 vCPU-hours."]}}